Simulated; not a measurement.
{"formula": "K3NaNp2S6", "space_group": "C2/m", "property": "altermagnetism and spin splitting", "method": {"name": "r²SCAN+rVV10", "program": "dft", "known_error": "Its classing of a given order agreed with a second analysis for all 137 antiferromagnets in our tests, so it is as sure as the calculated order and structure."}, "notes": ["These values belong to the calculated collinear order, which may well not be the real one, and another order would have others.", "The values leave out spin–orbit coupling.", "The remaining notes are on the crystal's structure and ground state.", "A partly filled 5f shell has several states in r²SCAN, and a calculation can end in one that is up to 0.1 eV per atom above the lowest, with another gap and another ranking of the magnetic orders.", "The moments on neptunium are the spins alone, without the orbital moment, which opposes the spin and is usually as large or larger. The real moments on neptunium, and their order, may be quite different, or they may vanish.", "r²SCAN puts the filled 5f levels of neptunium too high and the empty ones too low, so the real gap may be much wider than r²SCAN's.", "With spin–orbit coupling a gap in r²SCAN+rVV10 is usually too narrow, so it needn't be nearer the real one than the gap without.", "r²SCAN+rVV10 can choose the wrong magnetic order, or give one to a crystal that really has none."], "values": {"is_altermagnet": false, "largest_spin_moment_within_a_sphere_μB": 2.94}, "structure": {"cell": {"a": 7.074, "b": 12.248, "c": 7.592, "beta": 107.99}, "sites": [["K", "2a", 0, 0, 0], ["K", "4g", 0, 0.3431, 0], ["Na", "2d", 0, 0.5, 0.5], ["Np", "4h", 0, 0.1675, 0.5], ["S", "4i", 0.2115, 0, 0.7021], ["S", "8j", 0.2481, 0.3209, 0.7065]], "relaxed_in": "r²SCAN+rVV10", "starting_structure": "a calculated one from the Alexandria database"}, "ground_state": {"method": "r²SCAN+rVV10", "program": "dft", "energy_above_hull_meV_per_atom": 0, "magnetic_order": "antiferromagnetic"}, "notes_on_the_results": {"notes": ["In the calculated order, spins are parallel out to 4.07 Å, and opposed in all of the Np–Np pairs at 4.10 Å. The real crystal's pattern can be another.", "It isn't an altermagnet, since a translation takes one spin's atoms to the other's, which makes the two spins' bands the same at every k-point. None of the orders that were searched is one."]}}